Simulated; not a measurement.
{"series": "A radical breaks one of a surface atom's bonds (the etchant: H; the surface: Si₀.₅Ge₀.₅(100)-(2×1), with one H on each dimer atom; the site: 4; the atom's end groups at first: H; the atom that the radical attacks: the reacting one; the kind of bond: one to the solid; the earlier steps' gas: H₂)", "what_changes": "the number of earlier steps on that atom, and where an atom has unlike bonds the one that breaks", "about": "These values are gathered from the members' own records, and the series may have further members that aren't given here. A pair of members is compared in the methods that have both. The methods disagree on it if two put it in opposite orders, each by more than any stated margin, and it's otherwise too close to tell if one is within that margin. Signs are counted likewise. A percentage is null where the mean size is within the margin. Agreement between methods doesn't show that they're right.", "quantities": [{"quantity": "the largest rise on the whole way from the reactants to the products, any desorption included, in eV", "methods_and_checks": [{"for": ["0, (*Ge)₂(*GeH)SiH, bond to *GeH (a dimer bond)", "1, (*Ge)₂SiH₂, bond to *Ge (a back bond)"], "about": "Plane-wave PAW DFT on slabs in the DFT code, with no zero-point terms. A learned potential proposed the structures, r²SCAN+rVV10 converged them, and any other method is a single point on those. For five abstractions of H from silanes and germane by H or Br atoms in the gas, whose measured activation energies are 0.03 to 0.22 eV, r²SCAN+rVV10 and HSE06-D3(BJ) gave no barrier, and CCSD(T) on r²SCAN+rVV10's paths was 67% too low, so all missed our mark. The highest step of one atom's removal didn't predict the measured activation energies of eight whole etches of Si and SiO₂, and missed our mark. Three of those, all by halogens or their atoms, had a stage for which no path to a stable product was found, and the other five were off by 0.8 eV on average (about 80%). RPBE has no dispersion term, so can put a state that dispersion binds, as it does a large adsorbed molecule, far too high. The methods' agreement is therefore also counted without it. A value “on a cluster” is a hybrid's on the slab, corrected to the named method on a cluster that is cut from it, and so isn't independent of that hybrid's."}, {"for": ["2, (*Ge)SiH₃, bond to *Ge (a back bond)"], "about": "Plane-wave PAW DFT on slabs in the DFT code, with no zero-point terms. A learned potential proposed the structures, r²SCAN+rVV10 converged them, and any other method is a single point on those. For five abstractions of H from silanes and germane by H or Br atoms in the gas, whose measured activation energies are 0.03 to 0.22 eV, r²SCAN+rVV10 and HSE06-D3(BJ) gave no barrier, and CCSD(T) on r²SCAN+rVV10's paths was 67% too low, so all missed our mark. The highest step of one atom's removal didn't predict the measured activation energies of eight whole etches of Si and SiO₂, and missed our mark. Three of those, all by halogens or their atoms, had a stage for which no path to a stable product was found, and the other five were off by 0.8 eV on average (about 80%). RPBE has no dispersion term, so can put a state that dispersion binds, as it does a large adsorbed molecule, far too high. The methods' agreement is therefore also counted without it."}], "members": [{"member": "0, (*Ge)₂(*GeH)SiH, bond to *GeH (a dimer bond)", "note": "No saddle was found. Its own record lists a doubt. A search for the etchant's first reaction there has a record of its own. Its path was found by leading the etchant in along one line, and a free one may react elsewhere first.", "r²SCAN+rVV10": 0.0}, {"member": "1, (*Ge)₂SiH₂, bond to *Ge (a back bond)", "note": "No saddle was found. Its own record lists a doubt. A search for the etchant's first reaction there has a record of its own. Its path was found by leading the etchant in along one line, and a free one may react elsewhere first.", "r²SCAN+rVV10": 0.0}, {"member": "2, (*Ge)SiH₃, bond to *Ge (a back bond)", "note": "No saddle was found. Its own record lists a doubt. Earlier steps left its group in a pit, and the value includes the relief of any strain there.", "r²SCAN+rVV10": 0.24, "HSE06-D3(BJ)": 0.36, "RPBE": 0.0}]}, {"quantity": "the reaction energy, in eV", "methods_and_checks": [{"for": ["0, (*Ge)₂(*GeH)SiH, bond to *GeH (a dimer bond)", "1, (*Ge)₂SiH₂, bond to *Ge (a back bond)"], "about": "Plane-wave PAW DFT on slabs in the DFT code, with no zero-point terms. A learned potential proposed the structures, r²SCAN+rVV10 converged them, and any other method is a single point on those. For five abstractions of H from silanes and germane by H or Br atoms in the gas, whose measured activation energies are 0.03 to 0.22 eV, r²SCAN+rVV10 and HSE06-D3(BJ) gave no barrier, and CCSD(T) on r²SCAN+rVV10's paths was 67% too low, so all missed our mark. The highest step of one atom's removal didn't predict the measured activation energies of eight whole etches of Si and SiO₂, and missed our mark. Three of those, all by halogens or their atoms, had a stage for which no path to a stable product was found, and the other five were off by 0.8 eV on average (about 80%). RPBE has no dispersion term, so can put a state that dispersion binds, as it does a large adsorbed molecule, far too high. The methods' agreement is therefore also counted without it. A value “on a cluster” is a hybrid's on the slab, corrected to the named method on a cluster that is cut from it, and so isn't independent of that hybrid's."}, {"for": ["2, (*Ge)SiH₃, bond to *Ge (a back bond)"], "about": "Plane-wave PAW DFT on slabs in the DFT code, with no zero-point terms. A learned potential proposed the structures, r²SCAN+rVV10 converged them, and any other method is a single point on those. For five abstractions of H from silanes and germane by H or Br atoms in the gas, whose measured activation energies are 0.03 to 0.22 eV, r²SCAN+rVV10 and HSE06-D3(BJ) gave no barrier, and CCSD(T) on r²SCAN+rVV10's paths was 67% too low, so all missed our mark. The highest step of one atom's removal didn't predict the measured activation energies of eight whole etches of Si and SiO₂, and missed our mark. Three of those, all by halogens or their atoms, had a stage for which no path to a stable product was found, and the other five were off by 0.8 eV on average (about 80%). RPBE has no dispersion term, so can put a state that dispersion binds, as it does a large adsorbed molecule, far too high. The methods' agreement is therefore also counted without it."}], "members": [{"member": "0, (*Ge)₂(*GeH)SiH, bond to *GeH (a dimer bond)", "note": "Its own record lists a doubt. A search for the etchant's first reaction there has a record of its own.", "r²SCAN+rVV10": -1.45, "HSE06-D3(BJ)": -1.38, "rev-vdW-DF2": -1.53, "RPBE": -1.28, "ωB97M-V on a cluster": -1.51}, {"member": "1, (*Ge)₂SiH₂, bond to *Ge (a back bond)", "note": "Its own record lists a doubt. A search for the etchant's first reaction there has a record of its own.", "r²SCAN+rVV10": -1.25, "CCSD(T) on a cluster": -1.19, "HSE06-D3(BJ)": -1.16, "rev-vdW-DF2": -1.4, "RPBE": -1.22, "ωB97M-V on a cluster": -1.28}, {"member": "2, (*Ge)SiH₃, bond to *Ge (a back bond)", "note": "Its own record lists a doubt. Earlier steps left its group in a pit, and the value includes the relief of any strain there.", "r²SCAN+rVV10": -1.55, "HSE06-D3(BJ)": -1.31, "RPBE": -2.14}]}]}